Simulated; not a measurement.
{"material": "amorphous SiO₂/largely crystalline HfO₂ with an oxide layer of 75% Dy and 25% Nb", "family": "dipole layers between amorphous silica and largely crystalline hafnia", "design": {"dopant": "Dy", "codopant": "Nb", "share": 25}, "added_cations_1e14_per_cm2": {"Dy": 5.44, "Nb": 1.81}, "method": "Learned potentials made this structure. NEP89 quenched the two films, and PET-MAD relaxed them, and then, with every mass set to 25 u, melted the middle of the stack at 5000 K, held it at 3200 K for 4.5 ps, cooled it to 1400 K in 9 ps and then to 100 K, and relaxed it. r²SCAN in our DFT code at 500 eV (PAW, Γ point, dipole correction) then relaxed it for up to 12 steps, towards 0.12 eV/Å. Atoms tagged 0 stayed where the potentials put them, and those tagged 2 moved as one body. The undoped stacks' and crystalline oxides' values were calculated beforehand in our DFT code, with the same PAW files. A threshold shift is the vacuum step of a blank, which is the same stack with a layer of HfO₂, less this stack's. The learned potential is poor for open 4f shells, so it melted Y in place of Dy, and only the DFT relaxation tells the two apart. There Dy is trivalent, with its 4f electrons held in the core, so their levels are left out of the gap.", "check_against_measurements": "This method missed its check: for six elements, differences between mean shifts were 0.32 V off, where 0.25 was allowed and predicting no change gives 0.44. That supports a large change's direction, and not its size. The other quantities are unchecked. Measured with Dy alone, in other stacks: about −0.25 V from a 1 nm cap, of which an unknown share reached the interface (Van Elshocht et al., Journal of Vacuum Science and Technology B 27, 209, 2009). No measured shift was compared for Nb.", "limits": "There is no silicon channel, gate metal or fixed charge, and the layer was put at the interface by hand. The potentials have no explicit long-range electrostatics. PET-MAD's energies favour large dipoles more than r²SCAN's do, so it probably exaggerates differences between layers. The slab's free faces can set its gap. The melt's height is fixed by an assumed volume for each oxide, which the added thickness mostly repeats.", "note": "This is one small glass. Its step scatters from glass to glass by 0.6 to 1.2 V, depending on the layer, so only the mean of many is a prediction. A state's shares are as our DFT code divides it among the atoms, and another division would give other shares.", "caution": "Some of these results are doubtful; see the notes after them.", "zero_of_the_shifts": "The blank only adds HfO₂ to HfO₂, which should shift nothing, yet its vacuum step lies 0.26 ± 0.05 V from that of the stack with no layer, for an unknown cause. So the zero of these shifts is unsure by about that much, and those from the blank were mostly more negative than the measured ones.", "threshold_shift_of_all_cells_V": {"mean": -0.32, "standard_error": 0.066, "cells": 128, "mean_from_the_stack_with_no_layer": -0.056}, "r2SCAN": {"vacuum_step_hafnia_less_silica_eV": -0.398, "slab_gap_eV": 3.163, "highest_filled_state_shares": {"Si": 0.0, "O": 0.94, "Hf": 0.05, "Nb": 0.0, "Dy": 0.0}, "lowest_empty_state_shares": {"Si": 0.02, "O": 0.32, "Hf": 0.01, "Nb": 0.64, "Dy": 0.01}, "threshold_shift_V": -0.843, "largest_force_left_eV_per_angstrom": 1.255, "dopants": {"Dy": {"effective_coordination_number": 5.57, "oxygen_bond_angstrom": 2.29, "share_of_its_oxygens_on_Si": 0.41, "share_of_its_oxygens_on_Hf": 0.67}, "Nb": {"effective_coordination_number": 4.98, "oxygen_bond_angstrom": 1.946, "share_of_its_oxygens_on_Si": 0.42, "share_of_its_oxygens_on_Hf": 0.5}}, "Si_O_Si_bridges": 42, "oxygens_on_one_Si": 12, "O_O_bonds": 0}, "structure_from_the_learned_potentials": {"cell_angstrom": [10.5, 10.5, 29.0], "elements": "Si Si O O O O Si Si O Si Si Si O O Si O O O O O Si Si Si O Si Si O O Si Si O Si O O O O O Si Si O O O O O O O O O O O Si O Si O O O Si O O O Si O O O O O O O O Si Si O O O O O Hf Hf Hf O O O Hf O O O O O Hf O Hf O Hf O O O O Hf O O Hf O Hf Hf Hf O O Hf Hf O Hf O O O O O Hf O O O O O Hf Hf Hf O Hf O Hf O O O O O O Hf O O O O O Hf O Hf O O O O Nb O Dy Dy Dy Nb O O O O O Dy Dy O O O Dy O", "tags": "1110111010001000001010101001111100010000111001100100101001011110011001011121111112121222212121211222122211121122221211122121211222111122222211211111111111111111111111", "positions_angstrom": [[2.284, 9.894, 12.452], [8.281, 0.912, 9.087], [1.677, 5.618, 9.283], [2.651, 1.291, 7.071], [2.478, 8.686, 13.547], [8.99, 8.986, 12.34], [6.008, 7.58, 11.005], [8.625, 1.405, 5.961], [8.278, 6.448, 12.957], [2.862, 2.906, 7.001], [1.826, 6.92, 8.354], [10.411, 3.842, 5.911], [4.645, 8.045, 10.258], [6.499, 3.457, 7.234], [7.624, 4.631, 7.278], [4.256, 3.054, 6.08], [7.015, 5.874, 6.455], [8.949, 10.359, 5.539], [7.866, 8.268, 14.689], [7.37, 8.236, 5.413], [9.68, 10.315, 11.701], [3.783, 0.12, 7.108], [2.606, 4.42, 9.79], [3.461, 9.398, 6.077], [7.908, 8.026, 13.08], [7.291, 8.768, 8.619], [8.755, 1.414, 7.604], [3.655, 2.584, 19.547], [0.454, 1.309, 16.273], [7.51, 3.841, 10.049], [9.18, 1.108, 12.571], [5.106, 4.638, 11.406], [2.096, 7.242, 5.208], [6.136, 8.044, 7.729], [7.091, 1.838, 5.475], [5.942, 6.043, 11.464], [9.135, 4.276, 6.824], [0.604, 6.722, 5.695], [6.324, 7.329, 6.265], [3.176, 3.6, 8.46], [2.958, 0.618, 13.317], [0.751, 10.144, 11.993], [7.968, 2.314, 9.785], [7.843, 4.937, 8.842], [9.776, 2.42, 5.329], [7.269, 7.93, 10.002], [1.979, 8.193, 9.373], [1.421, 3.504, 6.494], [3.222, 7.095, 7.531], [8.248, 4.277, 11.411], [3.409, 7.758, 6.053], [8.639, 8.682, 7.66], [8.889, 4.993, 12.682], [4.869, 7.239, 5.544], [3.839, 5.102, 10.526], [10.0, 7.893, 5.43], [8.78, 8.806, 6.011], [3.098, 9.848, 11.08], [7.026, 10.352, 8.867], [5.946, 3.698, 10.374], [1.164, 4.198, 12.49], [8.746, 3.994, 14.022], [1.777, 3.698, 11.015], [5.224, 0.85, 6.884], [3.758, 9.966, 8.569], [10.442, 5.233, 12.317], [6.45, 8.322, 12.4], [0.204, 5.249, 5.075], [0.657, 6.54, 7.312], [3.383, 8.968, 9.777], [5.748, 2.313, 6.362], [9.305, 0.116, 10.127], [3.865, 0.199, 17.047], [6.006, 0.945, 18.354], [7.857, 2.622, 23.92], [1.914, 1.401, 15.601], [7.351, 6.16, 18.537], [4.672, 4.247, 19.866], [4.712, 7.884, 19.727], [7.361, 5.994, 16.424], [7.428, 1.361, 14.626], [2.607, 6.127, 23.914], [9.996, 7.9, 19.811], [10.299, 2.625, 23.863], [4.621, 2.485, 15.411], [7.859, 6.121, 23.915], [2.6, 9.626, 23.918], [10.253, 7.878, 21.906], [9.004, 7.874, 23.493], [0.72, 7.763, 18.168], [6.417, 9.622, 22.393], [0.826, 2.638, 20.244], [9.004, 0.871, 23.495], [0.575, 0.766, 17.818], [7.53, 4.369, 22.103], [3.281, 7.778, 18.293], [8.918, 9.624, 20.047], [3.751, 0.874, 23.493], [5.003, 0.872, 21.908], [7.532, 0.87, 22.107], [3.052, 10.164, 15.21], [5.004, 7.872, 21.906], [3.751, 7.875, 23.49], [3.753, 4.374, 23.494], [10.099, 0.974, 19.781], [4.805, 6.651, 15.338], [6.151, 2.667, 20.275], [1.167, 6.127, 22.387], [7.44, 9.686, 18.631], [6.013, 7.839, 18.086], [6.417, 6.121, 22.392], [7.531, 7.874, 22.105], [5.003, 4.373, 21.91], [10.254, 0.874, 21.907], [0.903, 9.699, 20.185], [10.3, 6.126, 23.86], [6.15, 8.053, 15.859], [6.154, 9.509, 20.216], [3.687, 9.733, 19.894], [2.281, 7.878, 22.099], [2.282, 0.877, 22.101], [0.907, 6.143, 20.252], [6.416, 2.62, 22.393], [7.418, 2.619, 18.616], [1.164, 9.627, 22.388], [8.526, 0.926, 18.37], [4.685, 0.94, 19.863], [10.295, 9.627, 23.862], [1.168, 2.626, 22.39], [2.606, 2.626, 23.919], [8.883, 2.686, 20.059], [0.132, 6.586, 15.459], [8.848, 6.185, 19.95], [5.795, 4.563, 18.232], [5.042, 9.622, 23.86], [9.004, 4.371, 23.49], [5.048, 2.622, 23.866], [5.05, 6.126, 23.866], [7.852, 9.623, 23.925], [2.282, 4.376, 22.103], [6.066, 6.21, 20.218], [10.074, 4.364, 19.789], [10.254, 4.372, 21.904], [5.768, 0.958, 16.249], [0.84, 2.863, 13.324], [8.626, 7.98, 18.063], [10.05, 2.668, 16.004], [2.275, 4.965, 13.457], [2.021, 6.211, 18.381], [5.034, 9.615, 15.086], [5.618, 4.493, 16.012], [9.961, 8.479, 16.134], [9.536, 4.846, 16.228], [9.051, 1.911, 14.256], [8.499, 4.388, 18.236], [0.526, 4.875, 18.043], [1.73, 8.964, 16.065], [6.885, 2.729, 16.666], [4.775, 3.9, 12.783], [2.412, 6.706, 14.836], [2.186, 9.659, 18.286], [7.053, 9.822, 16.642], [9.985, 0.335, 15.314], [2.692, 5.581, 16.785], [3.148, 2.767, 13.845], [3.45, 5.811, 19.686]]}, "structure_after_r2SCAN": {"cell_angstrom": [10.5, 10.5, 29.0], "elements": "Si Si O O O O Si Si O Si Si Si O O Si O O O O O Si Si Si O Si Si O O Si Si O Si O O O O O Si Si O O O O O O O O O O O Si O Si O O O Si O O O Si O O O O O O O O Si Si O O O O O Hf Hf Hf O O O Hf O O O O O Hf O Hf O Hf O O O O Hf O O Hf O Hf Hf Hf O O Hf Hf O Hf O O O O O Hf O O O O O Hf Hf Hf O Hf O Hf O O O O O O Hf O O O O O Hf O Hf O O O O Nb O Dy Dy Dy Nb O O O O O Dy Dy O O O Dy O", "tags": "1110111010001000001010101001111100010000111001100100101001011110011001011121111112121222212121211222122211121122221211122121211222111122222211211111111111111111111111", "positions_angstrom": [[2.32, 10.21, 12.388], [8.244, 0.95, 9.061], [1.735, 5.628, 9.282], [2.651, 1.291, 7.071], [2.51, 9.026, 13.454], [8.993, 9.306, 12.167], [5.959, 7.738, 10.988], [8.625, 1.405, 5.961], [8.293, 6.805, 12.554], [2.862, 2.906, 7.001], [1.826, 6.92, 8.354], [10.411, 3.842, 5.911], [4.571, 8.086, 10.25], [6.499, 3.457, 7.234], [7.624, 4.631, 7.278], [4.256, 3.054, 6.08], [7.015, 5.874, 6.455], [8.949, 10.359, 5.539], [7.881, 8.543, 14.45], [7.37, 8.236, 5.413], [9.749, 10.596, 11.555], [3.783, 0.12, 7.108], [2.64, 4.416, 9.784], [3.461, 9.398, 6.077], [7.915, 8.347, 12.862], [7.291, 8.768, 8.619], [8.755, 1.414, 7.604], [3.41, 2.99, 19.078], [0.397, 1.848, 16.056], [7.49, 3.875, 10.058], [9.218, 1.444, 12.28], [5.129, 4.826, 11.532], [2.096, 7.242, 5.208], [6.136, 8.044, 7.729], [7.091, 1.838, 5.475], [5.908, 6.232, 11.514], [9.135, 4.276, 6.824], [0.604, 6.722, 5.695], [6.324, 7.329, 6.265], [3.176, 3.6, 8.46], [2.923, 0.99, 13.194], [0.794, 10.421, 11.892], [7.807, 2.331, 9.732], [7.843, 4.937, 8.842], [9.776, 2.42, 5.329], [7.247, 7.948, 9.996], [1.949, 8.21, 9.368], [1.421, 3.504, 6.494], [3.222, 7.095, 7.531], [8.366, 4.367, 11.3], [3.409, 7.758, 6.053], [8.639, 8.682, 7.66], [8.914, 5.346, 12.438], [4.869, 7.239, 5.544], [3.833, 5.077, 10.606], [10.0, 7.893, 5.43], [8.78, 8.806, 6.011], [3.117, 10.022, 11.015], [7.026, 10.352, 8.867], [5.975, 3.799, 10.601], [1.071, 4.44, 12.31], [8.72, 4.487, 13.825], [1.742, 3.735, 10.972], [5.224, 0.85, 6.884], [3.758, 9.966, 8.569], [10.467, 5.57, 12.033], [6.399, 8.623, 12.288], [0.204, 5.249, 5.075], [0.657, 6.54, 7.312], [3.326, 9.028, 9.786], [5.748, 2.313, 6.362], [9.402, 0.25, 9.968], [3.565, 0.539, 17.176], [5.904, 1.502, 17.748], [7.54, 3.192, 23.53], [1.898, 1.974, 15.46], [7.059, 6.671, 18.197], [4.383, 4.654, 19.447], [4.556, 8.549, 19.407], [7.134, 6.471, 16.081], [7.483, 1.889, 14.136], [2.29, 6.696, 23.524], [9.688, 8.374, 19.441], [9.982, 3.194, 23.473], [4.569, 2.686, 15.208], [7.542, 6.69, 23.525], [2.283, 10.195, 23.527], [9.935, 8.447, 21.516], [8.686, 8.443, 23.103], [0.438, 8.222, 17.808], [6.099, 10.191, 22.002], [0.53, 3.208, 19.848], [8.687, 1.44, 23.105], [0.429, 1.238, 17.555], [7.213, 4.938, 21.713], [3.022, 8.067, 18.298], [8.66, 10.159, 19.624], [3.434, 1.442, 23.103], [4.686, 1.441, 21.518], [7.215, 1.439, 21.717], [3.061, 10.709, 15.295], [4.686, 8.44, 21.516], [3.434, 8.444, 23.1], [3.436, 4.943, 23.104], [9.857, 1.528, 19.416], [4.705, 7.165, 14.949], [5.858, 3.132, 19.843], [0.85, 6.696, 21.997], [7.29, 10.258, 18.19], [5.805, 8.445, 17.66], [6.1, 6.69, 22.002], [7.214, 8.443, 21.715], [4.686, 4.942, 21.52], [9.937, 1.442, 21.517], [0.582, 10.239, 19.878], [9.982, 6.695, 23.47], [6.072, 8.49, 15.542], [5.944, 10.182, 19.767], [3.412, 10.233, 19.733], [1.964, 8.447, 21.708], [1.965, 1.446, 21.711], [0.569, 6.693, 19.882], [6.099, 3.188, 22.003], [7.19, 3.185, 18.234], [0.847, 10.196, 21.998], [8.372, 1.523, 17.953], [4.451, 1.377, 19.249], [9.978, 10.196, 23.472], [0.85, 3.195, 22.0], [2.288, 3.195, 23.528], [8.568, 3.233, 19.717], [0.006, 7.051, 15.137], [8.475, 6.72, 19.658], [5.571, 5.007, 17.837], [4.724, 10.191, 23.47], [8.687, 4.94, 23.1], [4.73, 3.191, 23.476], [4.732, 6.695, 23.476], [7.535, 10.192, 23.535], [1.964, 4.945, 21.713], [5.658, 6.748, 19.783], [9.793, 4.893, 19.439], [9.936, 4.941, 21.514], [6.202, 1.526, 15.605], [0.524, 3.183, 13.14], [8.378, 8.421, 17.713], [10.021, 3.196, 15.747], [2.188, 5.153, 13.273], [1.744, 6.561, 17.953], [5.015, 10.187, 14.987], [5.498, 5.012, 15.539], [9.861, 8.957, 15.872], [9.274, 5.341, 15.915], [9.225, 2.387, 13.902], [8.256, 4.962, 17.927], [0.237, 5.337, 17.648], [1.602, 9.508, 15.86], [6.984, 3.42, 16.163], [4.885, 4.353, 13.058], [2.249, 7.098, 14.485], [1.884, 9.979, 18.153], [7.253, 10.288, 16.166], [10.01, 0.879, 15.0], [2.573, 6.062, 16.378], [3.078, 3.067, 13.761], [2.795, 5.659, 19.124]]}, "notes_on_the_results": {"known_limit": "Where our DFT code holds a lanthanide's 4f shell in the core, it uses pslibrary's PAW files with an added f projector. That projector was set by agreement with VASP, so a repeat in VASP isn't wholly independent. "}, "run_times": ["melt and quench of 2 cells with the learned potential PET-MAD, 64 runs (166 atoms): 2,020 to 5,031 s each on 4 vCPUs (AMD EPYC, Intel Xeon).", "r²SCAN relaxation in our DFT code, 128 runs (166 atoms): 117 to 952 s each on 16 vCPUs (AMD EPYC, Intel Xeon).", "HSE06 single point in our DFT code, 4 runs (166 atoms): 514 to 1,185 s each on 16 vCPUs (AMD EPYC, Intel Xeon)."]}